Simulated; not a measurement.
{"formula": "Sc3ZrC2Se2", "space_group": "P3m1", "property": "Bader charges", "method": {"name": "r²SCAN, with Bader's analysis of the density", "program": "our DFT code", "known_error": "In our tests on over 100 crystals, our DFT code's and VASP's mean charges of an element differed by 0.01 e in the median, and by about 0.3 e at most, in perchlorates, where our DFT code's match a calculation with all the electrons."}, "notes": ["A Bader charge is not an oxidation state: in a salt it's usually smaller, and in an alloy it also counts how the atoms share the space.", "Our own script averages the atoms' charges, and gives any maximum of the density on a bond between two like atoms of a non-metal or metalloid to those atoms.", "Electrons between the atoms, as in an electride, count as an atom's unless the density has a maximum there."], "structure": {"cell": {"a": 3.499, "c": 12.365}, "sites": [["Sc", "1a", 0, 0, 0], ["Sc", "1a", 0, 0, 0.2994], ["Sc", "1b", "1/3", "2/3", 0.4934], ["Zr", "1b", "1/3", "2/3", 0.8024], ["C", "1c", "2/3", "1/3", 0.3989], ["C", "1c", "2/3", "1/3", 0.8971], ["Se", "1a", 0, 0, 0.6489], ["Se", "1b", "1/3", "2/3", 0.1489]], "relaxed_in": "r²SCAN", "starting_structure": "a calculated one from the Open Quantum Materials Database"}, "values": {"mean_charges_e": {"Sc": 1.72, "Zr": 1.88, "C": -2.2, "Se": -1.32}, "mean_basin_volumes_Å3": {"Sc": 10.1, "Zr": 12.9, "C": 18.1, "Se": 25.8}}, "ground_state": {"method": "r²SCAN", "program": "our DFT code", "energy_above_hull_meV_per_atom": 29, "magnetic_order": "none"}, "run_times": {"this_property": ["Our DFT code, r²SCAN single point with Bader charges (8 atoms, 784 k-points): 35 s on 4 vCPUs (AMD EPYC)."]}}